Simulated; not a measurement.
{"formula": "Ba2La2O5", "space_group": "Pnma", "property": "Seebeck coefficient against doping and temperature", "of": {"carriers": "holes"}, "method": {"name": "Boltzmann equation at a constant relaxation time, on r²SCAN's bands with spin–orbit coupling", "program": "The DFT code and BoltzTraP2 26.3.1", "known_error": "In our only tests with gaps over 1 eV in r²SCAN, on three oxides and TiCoSb, whose gaps reach 2.2 eV, it fell short of all 14 measured coefficients, typically by a third. Our checks add no k-points between the lines that a note describes, so a value can occasionally be off by several times what they show, above all where many bands cross near an edge, as in a supercell."}, "notes": ["Each mass is that of one parabolic band with as many holes and the same conductivity or Seebeck coefficient.", "While one sign of carrier conducts, the coefficient depends on how the relaxation time changes with energy, and not on its length. The second set of values has scattering in proportion to the density of states, which in doped crystals missed measurements by more, nearly always falling short, and sometimes had the wrong sign.", "The highest power factor is sought among the dopings of 10¹⁷ to 10²¹ per cm³ that give the coefficient the carriers' own sign, and leave the Fermi level within 0.5 eV of the gap.", "Doping only moves the Fermi level in the static crystal's bands, which is crude at 10²¹ per cm³. Phonon drag and polarons are left out, and whether the crystal can be so doped or so heated isn't calculated.", "The remaining notes are on the crystal's structure and ground state.", "The gap in r²SCAN is typically 20 to 30% too narrow, by our tests."], "caution": "Some of these results are doubtful; see the notes after them.", "values": {"net_doping_per_cm3": [1e+18, 1e+19, 1e+20, 1e+21], "seebeck_coefficient_microvolt_per_K": {"300 K": [656, 459, 275, 126], "600 K": [754, 556, 359, 165], "900 K": [782, 583, 385, 184]}, "seebeck_coefficient_with_scattering_by_density_of_states_microvolt_per_K": {"300 K": [570, 373, 184, 110], "600 K": [711, 513, 321, 162], "900 K": [769, 571, 374, 187]}, "seebeck_coefficient_by_axis_microvolt_per_K": {"a": {"300 K": [655, 458, 274, 125], "600 K": [753, 555, 358, 163], "900 K": [780, 582, 383, 182]}, "b": {"300 K": [null, null, null, null], "600 K": [null, null, null, null], "900 K": [null, null, null, null]}, "c": {"300 K": [657, 460, 275, 128], "600 K": [756, 558, 360, 166], "900 K": [784, 585, 386, 185]}}, "conductivity_over_relaxation_time_1e18_per_ohm_m_s": {"300 K": [0.019, 0.19, 1.8, 17], "600 K": [0.017, 0.17, 1.7, 17], "900 K": [0.016, 0.16, 1.6, 16]}, "conductivity_over_relaxation_time_by_axis_1e18_per_ohm_m_s": {"a": {"300 K": [0.028, 0.28, 2.7, 26], "600 K": [0.026, 0.26, 2.5, 25], "900 K": [0.024, 0.24, 2.4, 23]}, "b": {"300 K": [null, null, null, null], "600 K": [null, null, null, null], "900 K": [null, null, null, null]}, "c": {"300 K": [0.028, 0.28, 2.7, 26], "600 K": [0.026, 0.26, 2.6, 25], "900 K": [0.025, 0.25, 2.5, 24]}}, "fermi_level_below_the_valence_band_top_eV": {"300 K": [-0.13, -0.07, 0.0, 0.09], "600 K": [-0.32, -0.2, -0.08, 0.06], "900 K": [-0.53, -0.35, -0.17, 0.03]}, "conductivity_mass_in_electron_masses": {"300 K": [1.5, 1.5, 1.6, 1.6], "600 K": [1.6, 1.6, 1.6, 1.7], "900 K": [1.7, 1.7, 1.7, 1.8]}, "seebeck_mass_in_electron_masses": {"300 K": [3.5, 3.6, 3.9, 4.8], "600 K": [3.8, 3.8, 3.8, 3.5], "900 K": [3.1, 3.1, 3.1, 2.8]}, "highest_power_factor_over_relaxation_time_1e10_W_per_m_K2_s": {"300 K": 28, "600 K": 45, "900 K": 53}, "doping_at_that_power_factor_per_cm3": {"300 K": 8e+20, "600 K": 9e+20, "900 K": 1e+21}, "seebeck_coefficient_at_that_power_factor_microvolt_per_K": {"300 K": 143, "600 K": 178, "900 K": 187}, "gap_of_these_bands_eV": 2.84}, "structure": {"cell": {"a": 6.579, "b": 17.229, "c": 6.58}, "sites": [["Ba", "8d", 0.0437, 0.1115, 0.4847], ["La", "4a", 0, 0, 0], ["La", "4c", 0.0596, 0.25, 0.9545], ["O", "4c", 0.4094, 0.25, 0.8643], ["O", "8d", 0.0501, 0.6396, 0.8991], ["O", "8d", 0.2044, 0.5255, 0.2956]], "relaxed_in": "r²SCAN", "starting_structure": "a calculated one from the Alexandria database"}, "ground_state": {"method": "r²SCAN", "program": "dft", "energy_above_hull_meV_per_atom": 70, "magnetic_order": "none"}, "notes_on_the_results": {"notes": ["The bands have a gap of 2.84 eV, against a gap of 2.94 eV without spin–orbit coupling. r²SCAN puts empty f bands too low and filled ones too high, so these results would be unreliable if the narrow f bands of La lay near a band edge, which this calculation doesn't tell.", "The sums count the calculated bands' states within 1.2 eV of the band edges, with BoltzTraP2's limit on the Fermi function's argument (fd._FD_XMAX) set to 60. For the second set, our script finds the mean squared velocity at each energy in bins of 0.005 meV, on up to eight randomly shifted k-meshes.", "BoltzTraP2 interpolated the bands from 396 k-points that symmetry leaves distinct, and misses further points near the edges by about 1 meV. The crystal's lattice planes lie up to 17.2 Å apart, so each k-point near a band edge was put on a line of 16 across the zone, at right angles to those planes. As a check, the sums were repeated with lines of half as many, and with a Fourier series that is smoother from one line to the next, each time with other random shifts. That changes the given tables of Seebeck coefficients and conductivities by 3% or less, with a coefficient's size taken as at least 86 μV/K and at most 500. Any that it changes by over 5%, or doesn't give, is null, as is an axis's coefficient wherever its conductivity is. So is any mass or power factor that rests on one, or itself changes by over 10%, or whose best doping isn't settled.", "The values without an axis are for grains of all orientations side by side. It can conduct under 5% as well along b as it does at best, so the coefficient there is of little use.", "The remaining notes are on the crystal's structure and ground state.", "Another structure of this formula, one built by analogy in space group Pbam, lies 12 meV per atom below the crystal."]}, "run_times": {"this_property": ["r²SCAN+SOC single point with band energies, 3 runs (36 atoms, 18 k-points): from 1.8 min (bands at 18 k-points) to 4.8 min (bands at 99 k-points) on 16 vCPUs (Intel Xeon), summing to 9.2 min.", "r²SCAN+SOC single point with band energies, 3 runs (36 atoms, 18 k-points, bands at 95 k-points): 6.7 to 13 min each on 16 vCPUs (Intel Xeon), summing to 30 min.", "BoltzTraP2, band interpolation and Boltzmann transport, 3 runs (36 atoms, 29 bands): from 21 s (215 irreducible k-points) to 34 s (396 irreducible k-points) on 4 vCPUs (AMD EPYC), summing to 83 s.", "Together these used 10 vCPU-hours."]}}